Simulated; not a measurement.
{"formula": "PtZnSi", "space_group": "Pnma", "property": "band gap", "method": {"name": "HSE06, without phonons or spin–orbit coupling", "program": "dft", "known_error": "In our tests HSE06 closed several narrow gaps, of up to 0.3 eV, and an optical one of 0.75 eV. A zero can also be false where the real crystal has a lower symmetry."}, "caution": "The crystal's structure or ground state is in some doubt; see the notes after the results.", "values": {"band_gap_eV": 0.0, "band_gap_with_spin_orbit_eV": null}, "structure": {"cell": {"a": 8.504, "b": 3.802, "c": 5.863}, "sites": [["Pt", "4c", 0.1088, 0.25, 0.1703], ["Zn", "4c", 0.3958, 0.25, 0.9908], ["Si", "4c", 0.3272, 0.25, 0.4274]], "relaxed_in": "r²SCAN", "starting_structure": "a guess, made by putting other elements into another crystal's structure, and relaxing or resizing it with learned potentials"}, "ground_state": {"method": "r²SCAN", "program": "dft", "energy_above_hull_meV_per_atom": 0, "band_gap_eV": 0.0, "band_gap_with_spin_orbit_eV": 0.0, "magnetic_order": "none"}, "notes_on_the_results": {"notes": ["HSE06 with spin–orbit coupling wasn't run, since so plain a metal would have no gap with it either.", "The remaining notes are on the crystal's structure and ground state.", "Learned potentials relaxed some other structures of this formula and put them higher, and DFT didn't calculate them, so one may still be lower."]}, "run_times": {"this_property": ["HSE06 single point with band energies (12 atoms, 108 k-points, bands at 9 k-points): 37 s on 16 vCPUs (AMD EPYC)."]}}